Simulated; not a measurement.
{"formula": "Li2TaNbO6", "space_group": "P4mm", "property": "point defect", "of": {"defect": "O vacancy", "site": ["O", "1a", 0, 0, 0.7101]}, "method": {"name": "DD-RSH-CAM supercell at one k-point, with the atoms held where r²SCAN left them after a search in PBEsol, and corrected for its size", "program": "VASP 6.6.1, with our DFT code for the band gap and the permittivities, and pydefect 0.10.1 for the correction", "known_error": "Seven anion vacancies' levels were 0.2 eV from measured ones on average."}, "notes": ["The remaining notes are on the crystal's structure and ground state.", "The gap in r²SCAN is typically 20 to 30% too narrow, by our tests."], "caution": "Some of these results are doubtful; see the notes after them.", "structure": {"cell": {"a": 5.526, "c": 4.07}, "sites": [["Li", "2c", 0.5, 0, 0], ["Ta", "1a", 0, 0, 0.2643], ["Nb", "1b", 0.5, 0.5, 0.2705], ["O", "1a", 0, 0, 0.7101], ["O", "1b", 0.5, 0.5, 0.7084], ["O", "4d", 0.25, 0.25, 0.1854]], "relaxed_in": "r²SCAN", "starting_structure": "a calculated one from the Alexandria database"}, "values": {"stable_charges": null, "transition_levels": null}, "ground_state": {"method": "r²SCAN", "program": "our DFT code", "energy_above_hull_meV_per_atom": 91, "magnetic_order": "none"}, "notes_on_the_results": {"notes": ["The perfect crystal gains by a distortion that a defect or a carrier set off in another calculation, so it is probably unstable at 0 K, and these numbers are for the undistorted form.", "Charges from +2 to 0 were calculated, in a supercell of 80 atoms whose images lie 11.1 Å apart. There, at one mean-value k-point, away from Γ, VASP relaxed eight defect structures with PBEsol, and then, with r²SCAN, the best at each charge that the defect held. A relaxation stops, often at its first step in the second functional, once it is predicted to gain under 4 meV more in the first or 8 meV in the second, and that gain is counted. One that runs out of steps may have up to 50 meV left. The size correction (after Kumagai and Oba) uses a static permittivity of 12 to 40 by axis. Of three sites it is on the one that is lowest at a charge of +2, by 0.09 and 0.85 eV in PBEsol. Its other charges were started only there, and on another site its levels may differ.", "VASP then ran DD-RSH-CAM on two of the defect's structures and on the perfect cell, with the atoms held. Those are the states that were stable in r²SCAN or might become so, and the hybrid hasn't tested any other charge. The valence-band top is the perfect cell's highest level, moved by r²SCAN's step from its k-point to the true top, and the gap of 5.0 eV is DD-RSH-CAM's by our DFT code. These values leave out spin–orbit coupling, which hardly changes the ground state's gap. DD-RSH-CAM's share of exact exchange falls from 100% at short range to 24% at long range, which is the inverse of the crystal's electronic permittivity, and is half way between at 0.4 Å. Where a band edge is made of d levels whose shell isn't full, DD-RSH-CAM's gap can be far too wide: by 1 to 3 eV in the monoxides from MnO to NiO (Liu et al., 2020, J. Phys.: Condens. Matter 32, 015502). In our tests it is 0.7 eV too wide in TiO₂, whose shell is empty, and in LiCoO₂, whose cobalt has no moment, it is 6.5 eV where HSE06 gives 4.2.", "Its levels in DD-RSH-CAM aren't settled, since at a charge of +1 a carrier has a wide orbital, which in so small a cell gains up to 0.4 eV too much by exchange with itself.", "Counting from the valence-band top, the study from r²SCAN's energies, in HSE06's gap of 3.5 eV, has (+2/+1) shallow, about 0.04 eV from the conduction-band bottom by a hydrogen-like model; (+1/0) shallow, under 0.01 eV from the conduction-band bottom by a hydrogen-like model.", "These further numbers aren't settled. By DD-RSH-CAM's own states, at +2 and +1, (+2/+1) lies 0.49 eV below the conduction-band bottom. The energy of so spread an electron depends on the cell. At its one k-point, the perfect crystal's lowest empty level lies 0.19 eV above the conduction-band bottom, and the electron gains up to 0.43 eV by exchange with itself."]}, "run_times": {"this_property": ["Our DFT code, r²SCAN DFPT permittivity and Born charges with their ground state (10 atoms, 175 k-points, further k-points of its own for the field's response): 7 s on 16 vCPUs (AMD EPYC).", "Our DFT code, RPA@r²SCAN dielectric matrix at one q-point with its ground state (10 atoms, 4 k-points, 1,116 empty bands, 150 eV screening cutoff): 12 s on 16 vCPUs (AMD EPYC).", "Our DFT code, DD-RSH-CAM single point (10 atoms, 64 k-points): 19 s on 16 vCPUs (AMD EPYC).", "Our DFT code, DD-RSH-CAM's screened stand-in single point with band energies (10 atoms, 64 k-points, bands at 2 k-points): 23 s on 16 vCPUs (AMD EPYC).", "Our DFT code, r²SCAN single point (10 atoms, 72 k-points): 7 s on 4 vCPUs (AMD EPYC).", "Our DFT code, HSE06 single point with band energies (10 atoms, 64 k-points, bands at 2 k-points): 29 s on 16 vCPUs (AMD EPYC).", "Our DFT code, r²SCAN single point with band energies (10 atoms, 224 k-points, bands at 4 k-points): 12 s on 4 vCPUs (AMD EPYC).", "Our DFT code, r²SCAN DFPT Γ-point phonons, permittivity and Born charges with their ground state (10 atoms, 175 k-points, further k-points of its own for the field's response): 22 s on 16 vCPUs (AMD EPYC).", "pydefect, finite-size charge corrections, 10 runs: 2 to 3 s each on 4 vCPUs, summing to 23 s.", "Its runs, timed or not, include those on the perfect crystal, and the semilocal search for the defect's structures."]}}